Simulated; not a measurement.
{"formula": "Cu2MgSiS4", "space_group": "I-42m", "property": "point defect", "of": {"defect": "Mg on Cu's site"}, "method": {"name": "HSE06 supercell at one k-point, with the atoms held where r²SCAN left them after a search in PBEsol, and corrected for its size", "program": "VASP 6.6.1, with our DFT code for the band gap and the permittivities, and pydefect 0.10.1 for the correction"}, "notes": ["Charges from +1 to −1 were calculated, in a supercell of 48 atoms whose images lie 9.9 Å apart. There, at one mean-value k-point, away from Γ, VASP relaxed ten defect structures with PBEsol, and then, with r²SCAN, the best at each charge that the defect held. A relaxation stops, often at its first step in the second functional, once it is predicted to gain under 4 meV more in the first or 8 meV in the second, and that gain is counted. One that runs out of steps may have up to 50 meV left. The size correction (after Kumagai and Oba) uses a static permittivity of 8.2.", "This Mg has its usual valence at a charge of +1, so at −1 the last electrons may be trapped on the host's atoms beside it, or lie in its own 3s shell. Only the nearest neighbours are listed, so longer bonds may be left out.", "The remaining notes are on the crystal's structure and ground state.", "r²SCAN puts Cu's and Ag's filled d levels too high, so such a compound's gap is typically 0.6 to 1.1 eV too narrow, and can close."], "caution": "Some of these results are doubtful; see the notes after them.", "structure": {"cell": {"a": 5.391, "c": 10.228}, "sites": [["Cu", "4d", 0, 0.5, 0.25], ["Mg", "2a", 0, 0, 0], ["Si", "2b", 0, 0, 0.5], ["S", "8i", 0.2249, 0.2249, 0.3742]], "relaxed_in": "r²SCAN", "starting_structure": "a calculated one from the Open Quantum Materials Database"}, "values": {"host_band_gap_eV": 2.98, "stable_charges": null, "transition_levels": [{"charges": "+1/-1", "above_valence_band_eV": null, "below_conduction_band_eV": null}]}, "ground_state": {"method": "r²SCAN", "program": "our DFT code", "energy_above_hull_meV_per_atom": 3, "magnetic_order": "none"}, "notes_on_the_results": {"notes": ["VASP then ran HSE06 on four of the defect's structures and on the perfect cell, with the atoms held. Those are the states that were stable in r²SCAN or might become so, and the hybrid hasn't tested any other charge. The valence-band top is the perfect cell's highest level, moved by r²SCAN's step from its k-point to the true top, and the gap of 3.0 eV is HSE06's by our DFT code.", "As the Fermi level rises through the gap, the defect's charge seems to go from +1 to −1. (+1/−1) isn't settled: at a charge of 0, the study in r²SCAN, with self-interaction taken out, traps its electron, and the hybrid binds it less than that study does, and by under 0.6 eV if at all, on a structure from that study. Whatever that state's energy, the charges +1 and −1 cross 2.70 eV above the valence-band top and 0.27 eV below the conduction-band bottom, so the donor level is at least that deep. The charge of −1 may not be stable at all, since the state at a charge of 0 may lie lower.", "Counting from the valence-band top, the study from r²SCAN's energies, in the same gap, has (+1/0) at 2.65 eV; (0/−1) at 2.72 eV. That study's energy at a charge of 0 isn't plain r²SCAN's, whose self-interaction tends to spread a carrier. The trapped electron's energy is taken from its orbital, as calculated in the same structure without that carrier. Not all of that study's levels are settled.", "At a charge of +1, it has 4 S at 2.41 Å, where Cu had 4 S at 2.30 Å. At a charge of −1, it has 4 S at 2.36 to 2.57 Å and 1 Si at 2.79 Å, where Cu had 4 S at 2.30 Å, and lies 0.4 Å off the site, and one Si atom has moved 0.7 Å towards the defect's site.", "With self-interaction taken out, the study in r²SCAN traps an electron 0.33 eV from the conduction-band bottom, at a charge of 0. Methods can differ by half an eV or more on such a carrier, even on one structure.", "These further numbers aren't settled. A state at a charge of 0 isn't counted, since a carrier is bound less than in r²SCAN with its self-interaction taken out. If it is counted, then by HSE06's own states, at +1, 0 and −1, (+1/0) lies 0.02 eV inside the conduction band. At a charge of 0 another structure lies 0.06 eV lower, but there a carrier has a wide orbital, which in so small a cell gains too much by exchange with itself.", "HSE06 often makes so wide a gap too narrow, by a few tenths of an eV or, in the widest, by over 2 eV, so levels may lie further from one edge or both than is given, and one just inside the true gap may be missed."], "on_the_method": {"known_error": "This sort of defect wasn't checked systematically, but donors' levels deeper than 0.1 eV were 0.3 eV from measured ones on average, and anion vacancies' 0.5 eV."}}, "run_times": {"this_property": ["Our DFT code, r²SCAN single point (8 atoms, 75 k-points): 7 s on 4 vCPUs (Intel Xeon).", "Our DFT code, HSE06 single point with band energies (8 atoms, 75 k-points, bands at 4 k-points): 22 s on 16 vCPUs (Intel Xeon).", "Our DFT code, r²SCAN single point with band energies (8 atoms, 147 k-points, bands at 4 k-points): 7 s on 4 vCPUs (Intel Xeon).", "Our DFT code, r²SCAN DFPT Γ-point phonons, permittivity and Born charges with their ground state (8 atoms, 5×5×5 k-mesh, further k-points of its own for the field's response): 21 s on 16 vCPUs (AMD EPYC).", "pydefect, finite-size charge corrections, 18 runs: 1 to 4 s each on 4 vCPUs (AMD EPYC), summing to 46 s.", "Its runs, timed or not, include those on the perfect crystal, and the semilocal search for the defect's structures."]}}